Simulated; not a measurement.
{"formula": "WS2", "space_group": "P6_3/mmc", "property": "a dopant's or impurity's charge states, levels and formation energy", "of": {"defect": "Sb on W's site"}, "series": ["Guests on W's site in WS2 (P6_3/mmc)", "Sb on W's site in different crystals"], "results": {"r²SCAN+rVV10": {"method": {"name": "r²SCAN+rVV10 supercell at one k-point, searched from several starting structures in PBEsol, corrected for its size, and set against HSE06's band edges, with the energies of the states that are stable or nearly so from a larger supercell of 114 atoms at four k-points", "program": "VASP 6.6.1 for the supercells and the alignment of the band edges, and our DFT code for the host's permittivities, gap in HSE06 and competing phases, with our own scripts for the search, the relaxations and the size correction", "known_error": "As it's run here, 16 levels of single donors were 0.12 eV from measured ones on average, or 39% of their mean depth. It gave no value for 4 more, which may be the harder ones. The tests of the method as it's run here weren't blind: the calculation, and our rules for which values count, were refined after results on those cases had been seen, though nothing was fitted to them. With earlier builds and no larger supercell, a blind test missed our pass mark on 20 donors, whose depths were 0.15 eV from measured ones on average (75% of the mean depth). Formation energies were checked only for 8 interstitial 3d metals in Si, and were 0.43 eV (16%) from measured ones on average, and mostly too low.", "formation_energies": "They are VASP's, all raised by 0.04 eV, which is our DFT code's difference from it on single points at a charge of −1, each with its own elements. That is because VASP's PAW files here are lighter."}, "values": {"host_band_gap_in_HSE06_eV": 1.58, "stable_charges": [0, -1, -2], "transition_levels": [{"charges": "0/-1", "above_valence_band_eV": 0.28, "below_conduction_band_eV": 1.3}, {"charges": "-1/-2", "above_valence_band_eV": 1.35, "below_conduction_band_eV": 0.23}], "formation_energy_with_fermi_level_at_valence_band_top_eV": {"+1": 3.95, "0": 3.93, "-1": 4.21, "-2": 5.56, "-3": 7.33}, "formation_energy_with_fermi_level_in_mid_gap_eV": 3.42, "growth_for_these_energies": {"favours_the_defect": "most", "chemical_potentials_from_elements_at_0_K_eV": {"Sb": -0.79, "W": -2.74}, "in_equilibrium_with": ["elemental S", "solid Sb₂S₃ from the Materials Project"]}, "unpaired_electrons": {"0": 1, "-1": 0, "-2": 1}, "capture_of_a_carrier": {"check_of_the_relaxation_energy": {"method": "r²SCAN+rVV10 in VASP, on its own structures, corrected for each cell's size", "in_the_first_supercell_at_one_k_point_eV": 0.04, "in_114_atoms_with_four_k_points_eV": 0.03}, "charge_before": 0, "captures": "electron", "zero_phonon_line_eV": 1.3, "relaxation_energy_eV": 0.04, "mean_phonon_energy_meV": null, "huang_rhys_factor": null, "classical_barrier_to_nonradiative_capture_eV": null, "emission_peak_if_radiative_eV": 1.25, "emission_width_at_300_K_eV": 0.11}}, "bader_charges": {"method": "Bader's partition of r²SCAN+rVV10's density in our DFT code, on VASP's structures and spins, in units of e. They are usually much smaller than formal charges.", "by_the_cell's_charge": {"0": {"guest": 1.52, "atom_that_it_replaces": 1.46, "nearest_neighbours": [{"element": "S", "count": 6, "mean_charge": -0.73, "in_the_perfect_crystal": -0.73}]}, "−1": {"guest": 1.54, "atom_that_it_replaces": 1.46, "nearest_neighbours": [{"element": "S", "count": 6, "mean_charge": -0.76, "in_the_perfect_crystal": -0.73}]}, "−2": {"guest": 1.37, "atom_that_it_replaces": 1.46, "nearest_neighbours": [{"element": "S", "count": 6, "mean_charge": -0.8, "in_the_perfect_crystal": -0.73}]}}}, "second_code": {"method": "Our DFT code repeated the stable states in r²SCAN+rVV10 as single points on VASP's structures and spins, with its own PAW files and its own energies of the elements. It then searched each for a lower electronic state, with the spin free and the atoms held. The structures, the band edges, any change in a larger supercell and any hydrogen-like estimate are taken from the first calculation, so those aren't checked.", "levels_above_valence_band": {"(0/−1)": {"VASP_eV": 0.28, "dft_eV": 0.27, "difference_as_percent_of_the_gap": -0.5}, "(−1/−2)": {"VASP_eV": 1.35, "dft_eV": 1.34, "difference_as_percent_of_the_gap": -0.8}}, "formation_energy_from_the_elements_in_mid_gap": {"VASP_eV": 5.33, "dft_eV": 5.37, "difference_as_percent": 0.8}, "search_by_charge": {"0": "It found no state more than 0.05 eV lower.", "−1": "It found no state more than 0.05 eV lower.", "−2": "It found no state more than 0.05 eV lower."}}, "g0w0": {"method": "Our DFT code ran G₀W₀ from r²SCAN, without spin–orbit coupling, on the host's own cell, with a k-mesh of 5×5×2, and on the defect's closed shells, with the supercell's 54 sites and one k-point. A closed shell's quasiparticle gives the level with the atoms held, and our own code corrects that for the cell's size, taking its charge as a point. It also adds the change that treating the layers as dielectric slabs makes to r²SCAN+rVV10's level in that cell. VASP's energy of the relaxation that follows is added where an electron leaves, and subtracted where one arrives. A level that takes several electrons at once is the mean of its steps. These levels weren't converged in the cell's size or checked against measurements, and a d or f level can depend strongly on the functional from which G₀W₀ starts.", "host's_gap_eV": 1.58, "levels": {"(0/−1)": {"r²SCAN+rVV10's_level_as_percent_of_HSE06's_gap": 18, "G₀W₀'s_level_above_its_valence_band_eV": 0.31, "as_percent_of_its_gap": 20, "steps": [{"from_charge": -1, "to_charge": 0, "G₀W₀'s_level_with_the_atoms_held_eV": 0.47, "r²SCAN+rVV10's_relaxation_energy_eV": 0.04, "change_in_a_larger_supercell_eV": -0.2}]}, "(−1/−2)": {"r²SCAN+rVV10's_level_as_percent_of_HSE06's_gap": 85, "G₀W₀'s_level_above_its_valence_band_eV": 1.33, "as_percent_of_its_gap": 84, "steps": [{"from_charge": -1, "to_charge": -2, "G₀W₀'s_level_with_the_atoms_held_eV": 1.44, "r²SCAN+rVV10's_relaxation_energy_eV": 0.1, "change_in_a_larger_supercell_eV": -0.01}]}}}}, "HSE06": {"method": {"name": "HSE06 supercell at one k-point, with the atoms relaxed from where r²SCAN+rVV10 left them after a search in PBEsol, and corrected for its size, with r²SCAN+rVV10's changes of energy in a larger supercell of 114 atoms at four k-points", "program": "Our DFT code, after the semilocal runs in VASP 6.6.1, with our own scripts for the search, the relaxations and the size correction", "known_error": "As it's run here, 19 levels of single donors were 0.10 eV from measured ones on average, or 32% of their mean depth. It gave no value for 1 more, which may be the harder ones. The tests of the method as it's run here weren't blind: the calculation, and our rules for which values count, were refined after results on those cases had been seen, though nothing was fitted to them. With an earlier build of VASP, no larger supercell and the atoms held, a blind test missed our pass mark on 20 donors, whose depths were 0.13 eV from measured ones on average (59% of the mean depth)."}, "values": {"host_band_gap_eV": 1.59, "stable_charges": [0, -1, -2], "transition_levels": [{"charges": "0/-1", "above_valence_band_eV": 0.15, "below_conduction_band_eV": 1.44}, {"charges": "-1/-2", "above_valence_band_eV": 1.28, "below_conduction_band_eV": 0.31}], "capture_of_a_carrier": {"check_of_the_relaxation_energy": {"method": "r²SCAN+rVV10 in VASP, on its own structures, corrected for each cell's size", "in_the_first_supercell_at_one_k_point_eV": 0.14, "in_114_atoms_with_four_k_points_eV": 0.09}, "charge_before": -2, "captures": "hole", "zero_phonon_line_eV": 1.28, "relaxation_energy_eV": 0.14, "mean_phonon_energy_meV": 40, "huang_rhys_factor": 3.6, "classical_barrier_to_nonradiative_capture_eV": 2.31, "emission_peak_if_radiative_eV": 1.14, "emission_width_at_300_K_eV": 0.22}}}, "DD-RSH-CAM": {"method": {"name": "DD-RSH-CAM supercell at one k-point, with the atoms relaxed from where r²SCAN+rVV10 left them after a search in PBEsol, and corrected for its size, with r²SCAN+rVV10's changes of energy in a larger supercell of 114 atoms at four k-points", "program": "Our DFT code, after the semilocal runs in VASP 6.6.1, with our own scripts for the search, the relaxations and the size correction", "known_error": "As it's run here, 20 levels of single donors were 0.15 eV from measured ones on average, or 50% of their mean depth, and mostly too deep. The tests of the method as it's run here weren't blind: the calculation, and our rules for which values count, were refined after results on those cases had been seen, though nothing was fitted to them. With an earlier build of VASP, no larger supercell and the atoms held, a blind test missed our pass mark on 17 donors, whose depths were 0.19 eV from measured ones on average (79% of the mean depth)."}, "values": {"host_band_gap_eV": 1.62, "stable_charges": [0, -1, -2], "transition_levels": [{"charges": "0/-1", "above_valence_band_eV": 0.21, "below_conduction_band_eV": 1.41}, {"charges": "-1/-2", "above_valence_band_eV": 1.34, "below_conduction_band_eV": 0.28}], "capture_of_a_carrier": {"check_of_the_relaxation_energy": {"method": "r²SCAN+rVV10 in VASP, on its own structures, corrected for each cell's size", "in_the_first_supercell_at_one_k_point_eV": 0.14, "in_114_atoms_with_four_k_points_eV": 0.09}, "charge_before": -2, "captures": "hole", "zero_phonon_line_eV": 1.34, "relaxation_energy_eV": 0.15, "mean_phonon_energy_meV": 40, "huang_rhys_factor": 3.7, "classical_barrier_to_nonradiative_capture_eV": 2.4, "emission_peak_if_radiative_eV": 1.19, "emission_width_at_300_K_eV": 0.22}}}}, "agreement": "The functionals r²SCAN+rVV10, HSE06 and DD-RSH-CAM agree that this defect can turn negative (an acceptor level), and that it is stable at a charge of 0, −1 and −2. A level counts here however deep it is, and needn't dope the crystal. Of the levels that can be compared, (0/−1) differs most: r²SCAN+rVV10, HSE06 and DD-RSH-CAM put it 18%, 9% and 13% of the way up their gaps, and differ by 9% of the gap. These results aren't independent: the hybrids start from r²SCAN+rVV10's structures and spins, or from each other's, and try no other charge, and r²SCAN+rVV10 takes HSE06's band edges.", "formation_energy_from_the_elements_in_mid_gap": {"about": "The guest comes from its element at 0 K, and any atom that it replaces returns to its own, so no compound limits their chemical potentials. The Fermi level is in the middle of HSE06's gap, and each method has its own lowest charge there. The elements have r²SCAN's structures and magnetic orders in each method, but for weak moments and moves worth under 0.05 eV, and any change that r²SCAN found in a larger supercell is added in each. Unless it's noted otherwise, the r²SCAN and rev-vdW-DF2 values are VASP's, shifted by our DFT code's difference from it on single points in r²SCAN. The HSE06 value comes from the same code and supercells as its levels, with no dispersion forces. The rev-vdW-DF2 value comes from single points in VASP on r²SCAN's structures and spins, at each charge within 0.5 eV of the lowest in r²SCAN. HSE06's and rev-vdW-DF2's formation energies haven't been checked against measurements. HSE06's value rests on elemental W, and a hybrid is poorly suited to a metal with partly filled d bands.", "r²SCAN+rVV10": {"program": "VASP, shifted towards our DFT code", "charge": -1, "energy_eV": 5.37}, "HSE06": {"program": "our DFT code", "charge": -1, "energy_eV": 5.46, "by_charge_with_fermi_level_at_valence_band_top_eV": {"0": 6.11, "−1": 6.26, "−2": 7.54}}, "rev-vdW-DF2": {"program": "VASP, shifted towards our DFT code", "charge": -1, "energy_eV": 5.18}, "agreement": {"on_the_sign": "they agree", "spread_eV": 0.28, "spread_as_percent_of_the_mean_size": 5}}, "explaining_quantities": {"about": "These are for the first supercell, and the charges that came out stable, except those whose energy is only an estimate. Each functional relaxes from the last one's structure, and stops once it's predicted to gain under 8 meV more (16 in r²SCAN, after its first step), so distances may be a few hundredths of an Å off its own minimum, or still the last one's. One k-point can split bonds that should be equal, by as much as 6% for a soft centre in a narrow gap, and so a splitting of that size doesn't show a real distortion. A guest's move off its site may be false too. Orbitals are Kohn–Sham ones at the supercell's one k-point, which misses the band edges, and count from that functional's own valence-band top with no correction for the cell's charge, so they aren't transition levels. The nearest atoms needn't all be bonded.", "host_band_edges_on_r²SCAN+rVV10's_structure_with_the_mean_potentials_aligned": {"r²SCAN+rVV10": {"valence_band_top_eV": 0.0, "conduction_band_bottom_eV": 1.15}, "HSE06": {"valence_band_top_eV": -0.25, "conduction_band_bottom_eV": 1.33}}, "host_static_permittivity_in_r²SCAN_principal_values": [5.4, 13.3, 13.3], "r²SCAN+rVV10": {"moments_and_shares": "within VASP's atomic spheres", "nearest_atoms_of_the_replaced_atom_Å": {"S": [2.4, 2.4, 2.41, 2.41, 2.41, 2.41]}, "by_charge": {"0": {"nearest_atoms_Å": {"S": [2.49, 2.49, 2.5, 2.5, 2.57, 2.57]}, "guest_off_its_site_Å": 0.14, "largest_move_of_a_host_atom_Å": 0.16, "the_cell's_moment_μB": 1, "moment_on_the_guest_μB": 0.01, "highest_filled_orbital": {"eV": -0.15, "percent_on_the_guest": 3}, "lowest_empty_orbital": {"eV": 0.18, "percent_on_the_guest": 4}}, "-1": {"nearest_atoms_Å": {"S": [2.49, 2.49, 2.49, 2.5, 2.54, 2.54]}, "guest_off_its_site_Å": 0.12, "largest_move_of_a_host_atom_Å": 0.15, "the_cell's_moment_μB": 0, "highest_filled_orbital": {"eV": 0.37, "percent_on_the_guest": 3}, "lowest_empty_orbital": {"eV": 1.0, "percent_on_the_guest": 16}}, "-2": {"nearest_atoms_Å": {"S": [2.55, 2.55, 2.55, 2.55, 2.57, 2.57]}, "guest_off_its_site_Å": 0.05, "largest_move_of_a_host_atom_Å": 0.17, "the_cell's_moment_μB": 1, "moment_on_the_guest_μB": 0.11, "highest_filled_orbital": {"eV": 1.0, "percent_on_the_guest": 15}, "lowest_empty_orbital": {"eV": 1.29, "percent_on_the_guest": 15}}}}, "HSE06": {"moments_and_shares": "Hirshfeld's and Voronoi's, in our DFT code", "nearest_atoms_of_the_replaced_atom_Å": {"S": [2.39, 2.39, 2.4, 2.4, 2.4, 2.4]}, "by_charge": {"0": {"nearest_atoms_Å": {"S": [2.47, 2.48, 2.48, 2.48, 2.56, 2.56]}, "guest_off_its_site_Å": 0.14, "largest_move_of_a_host_atom_Å": 0.16, "the_cell's_moment_μB": 1, "moment_on_the_guest_μB": 0.05, "highest_filled_orbital": {"eV": -0.26, "percent_on_the_guest": 5}, "lowest_empty_orbital": {"eV": 0.51, "percent_on_the_guest": 5}}, "-1": {"nearest_atoms_Å": {"S": [2.48, 2.48, 2.48, 2.48, 2.52, 2.52]}, "guest_off_its_site_Å": 0.11, "largest_move_of_a_host_atom_Å": 0.15, "the_cell's_moment_μB": 0, "highest_filled_orbital": {"eV": 0.33, "percent_on_the_guest": 5}, "lowest_empty_orbital": {"eV": 1.45, "percent_on_the_guest": 13}}, "-2": {"nearest_atoms_Å": {"S": [2.54, 2.54, 2.54, 2.54, 2.56, 2.56]}, "guest_off_its_site_Å": 0.04, "largest_move_of_a_host_atom_Å": 0.17, "the_cell's_moment_μB": 1, "moment_on_the_guest_μB": 0.13, "highest_filled_orbital": {"eV": 1.08, "percent_on_the_guest": 12}, "lowest_empty_orbital": {"eV": 1.74, "percent_on_the_guest": 12}}}}, "DD-RSH-CAM": {"moments_and_shares": "Hirshfeld's and Voronoi's, in our DFT code", "nearest_atoms_of_the_replaced_atom_Å": {"S": [2.39, 2.39, 2.4, 2.4, 2.4, 2.4]}, "by_charge": {"0": {"no_atom_moved_in_this_functional": true, "nearest_atoms_Å": {"S": [2.48, 2.48, 2.49, 2.49, 2.57, 2.57]}, "guest_off_its_site_Å": 0.14, "largest_move_of_a_host_atom_Å": 0.16, "the_cell's_moment_μB": 1, "moment_on_the_guest_μB": 0.05, "highest_filled_orbital": {"eV": -0.21, "percent_on_the_guest": 4}, "lowest_empty_orbital": {"eV": 0.59, "percent_on_the_guest": 5}}, "-1": {"nearest_atoms_Å": {"S": [2.48, 2.48, 2.48, 2.48, 2.52, 2.52]}, "guest_off_its_site_Å": 0.11, "largest_move_of_a_host_atom_Å": 0.15, "the_cell's_moment_μB": 0, "highest_filled_orbital": {"eV": 0.35, "percent_on_the_guest": 5}, "lowest_empty_orbital": {"eV": 1.5, "percent_on_the_guest": 13}}, "-2": {"no_atom_moved_in_this_functional": true, "nearest_atoms_Å": {"S": [2.54, 2.54, 2.54, 2.54, 2.56, 2.57]}, "guest_off_its_site_Å": 0.05, "largest_move_of_a_host_atom_Å": 0.17, "the_cell's_moment_μB": 1, "moment_on_the_guest_μB": 0.13, "highest_filled_orbital": {"eV": 1.08, "percent_on_the_guest": 12}, "lowest_empty_orbital": {"eV": 1.78, "percent_on_the_guest": 12}}}}}, "structure": {"host": {"relaxed_in": "r²SCAN+rVV10", "relaxed_by": "our DFT code", "cell": {"a": 3.17, "c": 12.494}, "sites": [["W", "2c", "1/3", "2/3", 0.25], ["S", "4f", "1/3", "2/3", 0.6249]], "starting_structure": "a measured one from the Crystallography Open Database"}, "defect_in_r²SCAN+rVV10": {"supercell_vectors_Å": [[9.511, 0.0, 0.0], [4.756, 8.237, 0.0], [0.0, 0.0, 12.494]], "the_16_nearest_atoms_from_the_guest_by_charge_Å": {"0": [["S", -0.15, 1.91, 1.59], ["S", -0.15, 1.91, -1.59], ["S", 1.58, -1.1, 1.59], ["S", 1.58, -1.1, -1.59], ["S", -1.78, -1.04, 1.54], ["S", -1.78, -1.03, -1.54], ["W", 1.5, 2.74, 0.0], ["W", 3.12, -0.08, 0.0], ["W", -1.73, 2.77, 0.0], ["W", 1.54, -2.9, 0.0], ["W", -3.38, -0.09, 0.0], ["W", -1.76, -2.89, 0.0], ["S", 3.05, 1.76, 1.55], ["S", 3.05, 1.76, -1.56], ["S", -3.28, 1.76, 1.55], ["S", -3.28, 1.76, -1.55]], "-1": [["S", 1.6, -1.07, 1.58], ["S", -0.12, 1.92, 1.58], ["S", 1.6, -1.07, -1.59], ["S", -0.13, 1.92, -1.59], ["S", -1.75, -1.01, 1.54], ["S", -1.75, -1.01, -1.54], ["W", 1.5, 2.77, 0.0], ["W", 3.16, -0.08, 0.0], ["W", 1.53, -2.86, 0.0], ["W", -1.71, 2.76, 0.0], ["W", -1.73, -2.87, 0.0], ["W", -3.36, -0.07, 0.0], ["S", 3.06, 1.77, 1.55], ["S", 3.06, 1.77, -1.55], ["S", -3.27, 1.79, 1.54], ["S", -3.27, 1.79, -1.55]], "-2": [["S", -0.05, 1.97, 1.61], ["S", 1.68, -1.03, -1.61], ["S", 1.68, -1.03, 1.61], ["S", -0.05, 1.98, -1.61], ["S", -1.74, -1.01, 1.6], ["S", -1.74, -1.01, -1.6], ["W", 1.56, 2.8, 0.0], ["W", 3.21, -0.05, 0.0], ["W", -1.64, 2.78, 0.0], ["W", 1.59, -2.81, 0.0], ["W", -1.67, -2.83, 0.0], ["W", -3.29, -0.04, 0.0], ["S", 3.12, 1.8, 1.55], ["S", 3.12, 1.8, -1.55], ["S", -3.21, 1.82, 1.55], ["S", -3.21, 1.82, -1.55]]}}}, "notes": {"on all the methods": ["Charges from +1 to −3 were calculated, in a supercell of 54 atoms whose images lie 9.5 Å apart. There, at one mean-value k-point, away from Γ, VASP relaxed 41 defect structures with PBEsol, and then, with r²SCAN+rVV10, the best at each charge that the defect held. A relaxation stops, often at its first step in the second functional, once it is predicted to gain under 4 meV more in the first or 8 meV in the second (16 after its first step), and that gain is counted. One that runs out of steps may have up to 50 meV left. The size correction (after Kumagai and Oba) uses a static permittivity of 5.4 to 13.3 by axis. That correction takes the crystal as uniform, and served for the search's comparisons of sites, structures and spins in PBEsol and r²SCAN+rVV10, and for relaxation energies. For the formation energies and levels it was then replaced, in each functional and supercell, by a like correction for a Gaussian charge in a stack of dielectric slabs, one for each layer, with 0.8 Å of vacuum between them and the same overall permittivities. That includes a dipole across the nearest gap between layers, whose size was matched to the far atoms' potentials. None of the tests against measurements used the slabs. Of the structures in PBEsol, 20 began from random distortions, at charges of +1, 0, −1, −2 and −3. Where PBEsol left other forms near the best there, the lowest few were relaxed in r²SCAN+rVV10 too. That stage found no clearly lower state that is counted.", "Only the nearest neighbours are listed, so longer bonds may be left out.", "Every value leaves out spin–orbit coupling, which in r²SCAN+rVV10 narrows the host's gap by 0.05 eV (4%).", "The host was relaxed with its symmetry kept. On a coarser k-mesh that both codes took, VASP's gap with the supercell's PAW files differs from our DFT code's in HSE06 by +0.033 eV (+2.1%), and in DD-RSH-CAM by +0.042 eV (+2.6%). The conduction-band bottom is set by our DFT code's gap, so depths below it from VASP's cells would change by as much against VASP's own.", "DD-RSH-CAM's share of exact exchange comes from the electronic permittivity in r²SCAN, and wasn't made self-consistent. Fitted to the screening in the random-phase approximation on r²SCAN's bands, its inverse range is 1.40 Å⁻¹.", "The search can still miss a lower structure. In 91 settled defects of a random sample, twelve further random starting structures at each charge that they held lowered the least energy at some Fermi level by over 0.1 eV in 11, in r²SCAN's first supercell. The median of those falls was 0.4 eV (17% of the gap), and the largest 1.9 eV. Counting unstable charges too, 27 of 424 states fell by over 0.1 eV. This record's values include no such further random structures.", "To scale any error here, 0.1 eV is 6.3% of this crystal's gap in HSE06. The tests and other runs of ours that the methods' notes cite mostly used earlier builds of the programs."], "on r²SCAN+rVV10": ["Aligned by the mean electrostatic potential, HSE06's valence-band top lies 0.25 eV below r²SCAN+rVV10's, and its conduction-band bottom 0.19 eV above r²SCAN+rVV10's, whose gap is 1.15 eV with the supercell's settings. Unless it is said below, a deep level stays put while those edges move, so its depth changes by that edge's shift.", "With r²SCAN+rVV10, VASP also relaxed the states that are stable or nearly so in a larger supercell, of 114 atoms whose images lie 13.8 Å apart, and corrected them likewise. That changed their energies by −0.02 eV at 0, −0.22 eV at −1, −0.23 eV at −2 and −0.31 eV at −3. In that cell they and the perfect crystal were last relaxed with four k-points in place of one, which by itself changed their energies by up to 0.05 eV. One more state was run in that cell, but at a charge of +1, a carrier that was held in the first cell didn't stay localised there by our test, which can be too strict, so its energy is less sure. The results include those changes, while the structures and the relaxation that follows a capture are the first cell's. Any other charge takes the change of the nearest one that was repeated. Counting from the valence-band top, the first cell alone gave (0/−1) at 0.48 eV; (−1/−2) at 1.36 eV. A still larger cell might move (0/−1) and the formation energy by up to as much again, either way.", "No positive state was found to be stable in the gap (though the crossing (+1/0) lies only 0.02 eV inside the valence band).", "At a charge of 0, with one unpaired electron and 78% of the atoms' spin on four W, it has 6 S at 2.49 to 2.57 Å, where W had 6 S at 2.41 Å. At a charge of −1, it has 6 S at 2.49 to 2.54 Å, where W had 6 S at 2.41 Å. At a charge of −2, with one unpaired electron and 83% of the atoms' spin on one Sb, six S and one W, it has 6 S at 2.56 Å, where W had 6 S at 2.41 Å.", "At a charge of 0 the defect can capture an electron from the conduction-band bottom, which frees 1.30 eV. The atoms then move, by 0.9 amu^½ Å in mass-weighted distance, and give 0.04 eV to phonons, so the emission peaks at 1.25 eV. They relax too little within the cell for the phonons' energy to be told from noise, but by a classical estimate the band is 0.11 eV wide at half its height at 300 K. As it came, that energy is 27 meV, for a Huang–Rhys factor of 1.6, which is only for information. The two states' parabolas cross 8.8 eV up, which is the classical barrier to capture without light. Any error in HSE06's gap passes into these energies. With so little relaxation the barrier can't be told from noise either. In our tests of an earlier version of this method in GaN, emission peaks were 0.15 to 0.9 eV too low, or 4 to 26% of its gap.", "Each layer's mean position in its plane was held, since in a supercell one defect can make whole layers slide, as it couldn't in a large crystal. That near the conduction-band bottom, and at so high a charge, (−1/−2) may not lie in the gap at all, given the error of the correction for the cell's size.", "The chemical potentials rest on energies at 0 K in r²SCAN+rVV10, by our DFT code, of the elements, the host and any competing phases, each relaxed within its symmetry and searched for lower magnetic states in small cells. Those phases were picked from lists of known and predicted crystals by earlier calculations and learned potentials' estimates, so one may have been missed. Unmeasured cells that seem to be only the host with a little of the guest weren't counted."], "on HSE06": ["Our DFT code then relaxed the perfect cell and six of the defect's structures in HSE06, on the same lattice but without dispersion forces. The perfect cell's atoms moved by up to 0.01 Å, which gained 0.04 eV, and the defect's structures were given the same moves beforehand. The valence-band top and the gap of 1.59 eV are HSE06's by our DFT code for the crystal's own cell, whose atoms were relaxed likewise, but on a k-mesh and with its symmetry kept. That widened the gap by 0.01 eV.", "At each structure's end our DFT code searched for a lower electronic state, with the net spin free. The atoms were held in that search, so it can miss a state that is lower only once they have moved. For the states that count it found none more than 0.03 eV lower.", "With r²SCAN+rVV10, VASP also relaxed the states that are stable or nearly so in a larger supercell, of 114 atoms whose images lie 13.8 Å apart, and corrected them likewise. That changed their energies by −0.02 eV at 0, −0.22 eV at −1, −0.23 eV at −2 and −0.31 eV at −3. In that cell they and the perfect crystal were last relaxed with four k-points in place of one, which by itself changed their energies by up to 0.05 eV. One more state was run in that cell, but at a charge of +1, a carrier that was held in the first cell didn't stay localised there by our test, which can be too strict, so its energy is less sure. HSE06 wasn't run in that cell, and its energies at those charges are given the same changes. A still larger cell might move a level by up to as much again, either way. Any other charge takes the change of the nearest one that was repeated.", "As the Fermi level rises through the gap, the defect's charge goes from 0 to −1, then −2. (0/−1) lies 0.15 eV above the valence-band top and 1.44 eV below the conduction-band bottom. (−1/−2) lies 1.28 eV above the valence-band top and 0.31 eV below the conduction-band bottom. No positive state was found to be stable in the gap (though the crossing (+1/0) lies only 0.16 eV inside the valence band).", "Counting from the valence-band top, the study from r²SCAN+rVV10's energies, in HSE06's gap of 1.58 eV on r²SCAN's structure, has (0/−1) at 0.28 eV; (−1/−2) at 1.35 eV.", "At a charge of 0, with one unpaired electron and 68% of the atoms' spin on four W, it has 6 S at 2.47 to 2.56 Å, where W had 6 S at 2.40 Å. At a charge of −1, it has 6 S at 2.48 to 2.52 Å, where W had 6 S at 2.40 Å. At a charge of −2, with one unpaired electron and 75% of the atoms' spin on one Sb and six S, it has 6 S at 2.54 Å, where W had 6 S at 2.40 Å.", "The defect's own relaxation in HSE06 gained 0.01 eV at +1, 0.01 eV at 0, 0.01 eV at −1, 0.01 eV at −2 and 0.01 eV at −3.", "At a charge of −2 the defect can capture a hole from the valence-band top, which frees 1.28 eV. The atoms then move, by 1.2 amu^½ Å in mass-weighted distance, and give 0.14 eV to phonons, so the emission peaks at 1.14 eV. By the forces that set off that motion, the phonons' mean energy is 40 meV, and so the Huang–Rhys factor is 3.6. That makes the band 0.18 eV wide at half its height in the cold, and 0.22 eV at 300 K. The two states' parabolas cross 2.3 eV up, which is the classical barrier to capture without light. Any error in HSE06's gap passes into these energies. Stiff modes rule the phonons' mean energy, so the Huang–Rhys factor is a lower bound. This hybrid's light, as it's calculated here, wasn't checked against measurement.", "Each layer's mean position in its plane was held, since in a supercell one defect can make whole layers slide, as it couldn't in a large crystal."], "on DD-RSH-CAM": ["Our DFT code then relaxed the perfect cell and six of the defect's structures in DD-RSH-CAM, on the same lattice but without dispersion forces. The perfect cell's atoms moved by up to 0.01 Å, which gained 0.03 eV, and the defect's structures were given the same moves beforehand. The valence-band top and the gap of 1.62 eV are DD-RSH-CAM's by our DFT code for the crystal's own cell, whose atoms were relaxed likewise, but on a k-mesh and with its symmetry kept. That widened the gap by 0.01 eV. DD-RSH-CAM's share of exact exchange falls from 100% at short range to 9% at long range, which is the inverse of the crystal's electronic permittivity, and is half way between at 0.3 Å. Where a band edge is made of d levels whose shell isn't full, DD-RSH-CAM's gap can be far too wide: by 1 to 3 eV in the monoxides from MnO to NiO (Liu et al., 2020, J. Phys.: Condens. Matter 32, 015502). In our tests it is 0.7 eV too wide in TiO₂, whose shell is empty, and in LiCoO₂, whose cobalt has no moment, it is 6.5 eV where HSE06 gives 4.2.", "At each structure's end our DFT code searched for a lower electronic state, with the net spin free. The atoms were held in that search, so it can miss a state that is lower only once they have moved. For the states that count it found none more than 0.03 eV lower.", "With r²SCAN+rVV10, VASP also relaxed the states that are stable or nearly so in a larger supercell, of 114 atoms whose images lie 13.8 Å apart, and corrected them likewise. That changed their energies by −0.02 eV at 0, −0.22 eV at −1, −0.23 eV at −2 and −0.31 eV at −3. In that cell they and the perfect crystal were last relaxed with four k-points in place of one, which by itself changed their energies by up to 0.05 eV. One more state was run in that cell, but at a charge of +1, a carrier that was held in the first cell didn't stay localised there by our test, which can be too strict, so its energy is less sure. DD-RSH-CAM wasn't run in that cell, and its energies at those charges are given the same changes. A still larger cell might move a level by up to as much again, either way. Any other charge takes the change of the nearest one that was repeated.", "As the Fermi level rises through the gap, the defect's charge goes from 0 to −1, then −2. (0/−1) lies 0.21 eV above the valence-band top and 1.41 eV below the conduction-band bottom. (−1/−2) lies 1.34 eV above the valence-band top and 0.28 eV below the conduction-band bottom. No positive state was found to be stable in the gap (though the crossing (+1/0) lies only 0.10 eV inside the valence band).", "Counting from the valence-band top, the study from r²SCAN+rVV10's energies, in HSE06's gap of 1.6 eV, has (0/−1) at 0.28 eV; (−1/−2) at 1.35 eV. That puts (0/−1) 1.30 eV and (−1/−2) 0.23 eV below HSE06's conduction-band bottom.", "At a charge of 0, with one unpaired electron and 68% of the atoms' spin on four W, it has 6 S at 2.48 to 2.57 Å, where W had 6 S at 2.40 Å. At a charge of −1, it has 6 S at 2.48 to 2.52 Å, where W had 6 S at 2.40 Å. At a charge of −2, with one unpaired electron and 80% of the atoms' spin on one Sb, six S and one W, it has 6 S at 2.55 Å, where W had 6 S at 2.40 Å.", "The defect's own relaxation in DD-RSH-CAM gained 0.00 eV at +1, 0.00 eV at 0, 0.01 eV at −1, 0.00 eV at −2 and 0.01 eV at −3.", "At a charge of −2 the defect can capture a hole from the valence-band top, which frees 1.34 eV. The atoms then move, by 1.2 amu^½ Å in mass-weighted distance, and give 0.15 eV to phonons, so the emission peaks at 1.19 eV. By the forces that set off that motion, the phonons' mean energy is 40 meV, and so the Huang–Rhys factor is 3.7. That makes the band 0.18 eV wide at half its height in the cold, and 0.22 eV at 300 K. The two states' parabolas cross 2.4 eV up, which is the classical barrier to capture without light. Any error in DD-RSH-CAM's gap passes into these energies. Stiff modes rule the phonons' mean energy, so the Huang–Rhys factor is a lower bound. This hybrid's light, as it's calculated here, wasn't checked against measurement.", "Each layer's mean position in its plane was held, since in a supercell one defect can make whole layers slide, as it couldn't in a large crystal. That near the conduction-band bottom, and at so high a charge, (−1/−2) may not lie in the gap at all, given the error of the correction for the cell's size."]}, "run_times": ["HSE06 single point, with a search for lower states, in our DFT code (54 atoms): 169 s on 8 vCPUs (AMD EPYC).", "HSE06 relaxation, with a search for lower states, in our DFT code (54 atoms): 97 s on 8 vCPUs (AMD EPYC).", "HSE06 band edges of the host in our DFT code (6 atoms): 5 s on 16 vCPUs (AMD EPYC).", "HSE06 relaxation of the host's own cell in our DFT code (6 atoms): 15 s on 8 vCPUs (AMD EPYC).", "HSE06 band edges of the host in our DFT code (6 atoms): 19 s on 8 vCPUs (AMD EPYC).", "HSE06 relaxation, with a search for lower states, in our DFT code, 6 runs (54 atoms): 14 to 29 s each on one H200.", "DD-RSH-CAM single point, with a search for lower states, in our DFT code (54 atoms): 373 s on 8 vCPUs (AMD EPYC).", "DD-RSH-CAM relaxation, with a search for lower states, in our DFT code (54 atoms): 121 s on 8 vCPUs (AMD EPYC).", "DD-RSH-CAM band edges of the host in our DFT code (6 atoms): 8 s on 16 vCPUs (AMD EPYC).", "DD-RSH-CAM relaxation of the host's own cell in our DFT code (6 atoms): 13 s on 8 vCPUs (AMD EPYC).", "DD-RSH-CAM band edges of the host in our DFT code (6 atoms): 12 s on 8 vCPUs (AMD EPYC).", "DD-RSH-CAM relaxation, with a search for lower states, in our DFT code, 6 runs (54 atoms): 24 to 41 s each on one H200.", "HSE06 single point, with a search for lower states, in our DFT code (54 atoms): 10 s on one H100.", "DD-RSH-CAM single point, with a search for lower states, in our DFT code (54 atoms): 13 s on one H100.", "HSE06 single point of a reference in our DFT code, 2 runs (1 to 2 atoms): 14 to 79 s each on 8 vCPUs (AMD EPYC, Intel Xeon).", "r²SCAN+rVV10 single point, with a search for lower states, in our DFT code, 4 runs (54 atoms): 24 to 212 s each on 8 vCPUs (AMD EPYC, Intel Xeon).", "r²SCAN+rVV10 single point of a reference in our DFT code, 2 runs (1 to 2 atoms): 5 to 6 s each on 8 vCPUs (Intel Xeon).", "G₀W₀ of the host in our DFT code (6 atoms): 26 s on 16 vCPUs (Intel Xeon).", "G₀W₀ of a doped supercell in our DFT code (54 atoms): 146 s on 16 vCPUs (Intel Xeon)."]}